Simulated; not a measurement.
{"formula": "La2Si2O7", "space_group": "C2/m", "property": "band gap", "method": {"name": "HSE06, without phonons or spin–orbit coupling, but for the values that name the coupling", "program": "dft"}, "notes": ["Coordinates of k are in the reciprocal axes of the conventional cell."], "caution": "The crystal's structure or ground state is in some doubt; see the notes after the results.", "structure": {"cell": {"a": 7.269, "b": 9.497, "c": 4.771, "beta": 100.81}, "sites": [["La", "4g", 0, 0.3029, 0], ["Si", "4i", 0.2116, 0, 0.4194], ["O", "2c", 0, 0, 0.5], ["O", "4i", 0.3647, 0, 0.7146], ["O", "8j", 0.2344, 0.1415, 0.2347]], "relaxed_in": "r²SCAN", "starting_structure": "a calculated one from the Alexandria database"}, "values": {"band_gap_eV": 6.22, "gap_type": "indirect", "valence_top_at": "zone-boundary point k = (0, 0, 0.5)", "conduction_bottom_at": "Γ", "least_direct_gap_eV": 6.3, "least_direct_gap_at": "Γ", "band_gap_with_spin_orbit_eV": 6.22}, "ground_state": {"method": "r²SCAN", "program": "dft", "energy_above_hull_meV_per_atom": 62, "band_gap_eV": 5.09, "magnetic_order": "none"}, "notes_on_the_results": {"notes": ["Spin–orbit coupling doesn't change the gap in r²SCAN on this structure, and so is taken not to change HSE06's.", "The remaining notes are on the crystal's structure and ground state.", "The crystal lies 62 meV per atom above another structure of this formula, in space group P4_1."], "on_the_method": {"known_error": "In our tests on 19 crystals other than halides to which it gave over 6 eV, HSE06 missed the measured gap, mostly an edge of absorption, by 0.65 eV on average, and was usually too narrow."}}, "run_times": {"this_property": ["HSE06 single point with band energies (11 atoms, 36 k-points, bands at 5 k-points): 13 s on 16 vCPUs (AMD EPYC).", "r²SCAN+SOC single point with band energies (11 atoms, 75 k-points, with a search for the band edges over many further k-points): 8 s on 16 vCPUs (AMD EPYC).", "Together these used 5.6 vCPU-minutes.", "Of these, the runs added for a study of the band edges with spin–orbit coupling (methods run: r²SCAN+SOC) used 2.1 vCPU-minutes.", "A calculation may also rest on runs that weren't added for it."]}}